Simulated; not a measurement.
{"title": "Further dissociation, on bare anatase TiO₂(101): first Si₂Cl₆ dissociates at its bond to SiCl₃; and in this step the fragment gives Cl to the face", "sort": "further dissociation", "process": "Steps of this sort occur in chemical vapour and atomic layer deposition. These molecules and this surface are one of many combinations that were calculated for comparison, and need not be a working process.", "equation": "SiCl₃* → SiCl₂* + Cl*", "notation": "A star marks what is bound to the surface. SiCl₃ is trichlorosilyl.", "surface": "bare anatase TiO₂(101), carrying the product of Si₂Cl₆ → SiCl₃* + SiCl₃*. Its Si atom is bonded to one O of the face's own", "molecules": ["Si₂Cl₆, hexachlorodisilane (HCDS)"], "series": [{"series": "on several surfaces: first Si₂Cl₆ dissociates at its bond to SiCl₃; and in this step the fragment gives Cl to the face", "what_changes": "the surface", "here": "bare anatase TiO₂(101)"}], "method": {"slab": "The slab was cut from the bulk crystal, with 4 corrugated layers, of which the lowest is held. Its back is bare and relaxed. The cell has r²SCAN+rVV10's own lattice constants. For this record DFT relaxed all but the 36 held atoms of the slab's 152 (Ti₄₈Si₂O₉₆Cl₆), in a periodic cell of 11.33 by 10.25 Å at 90° (1.16 nm²) that is 27.5 Å high.", "dft": "Plane-wave PAW DFT in our DFT code, with a cutoff of 540 eV (around which the plane waves fade out), the Γ point alone, Gaussian smearing of 0.01 eV and a dipole correction. Structures were converged on r²SCAN+rVV10's own forces, to 0.03 eV/Å unless a doubt says otherwise, by our optimiser, in which a learned potential only chooses the next point. Each energy is then a single point with a search for lower electronic states, magnetic ones included. The values in HSE06-D3(BJ), rev-vdW-DF2 and RPBE are such single points on r²SCAN+rVV10's structures, and not those methods' own minima or saddles. RPBE has no dispersion term, so can put a state that dispersion binds, as it does a large adsorbed molecule, far too high.", "search": "Paths were searched with the potential PET-MAD (PET-MAD-S 1.6, learned from r²SCAN without spin), with D3(BJ) added. From 21 choices of reacting atoms it relaxed 200 poses with the bonds half made, tried to climb from 15 of them to saddles, and drove the bonds from 20 other starts, and found 17 paths, repeats included. The choices were of these sorts: towards a Ti atom bonded to five O, with the Si brought to an O atom bonded to three Ti; towards a Ti atom bonded to five O, with the Si brought to an O atom bonded to two Ti. A second learned potential made 129 further searches for saddles. 5 of the lowest paths were then tried in DFT. The record gives one that runs downhill from the gas if there is one, and otherwise the lowest, preferring those without side reactions. Each saddle has a negative curvature in DFT, and was followed down on both sides. A lower path, or another reaction altogether, may exist.", "zero_point_terms": "They are harmonic, from the vibrations of 13 atoms at and around the reacting bonds, with all the others held. Each is for r²SCAN+rVV10's own states, and needn't suit a method whose value is between others.", "warnings": "The optimiser's points go through the program's interface for dynamics, which can warn of a trajectory's energy whenever the search jumps to an unrelated structure. A real change of electronic state at a given structure shows against its single point, and is then listed as a doubt."}, "known_errors": ["This sort of step hasn't been checked against measurements. Where 17 of our saddles' energies from the gas were set against experiments, mostly for small molecules on silicon and metals, r²SCAN+rVV10 was off by 0.38 eV on average (70% of their mean size), and too low in 16. On the same structures the error was 0.30 eV (55%) in rev-vdW-DF2, 0.28 eV (51%) in RPBE.", "In 97 random steps of this kind, searched with one potential, a second search with twice the tries found a path more than 0.1 eV lower, or one with no barrier, in 16, where barriers averaged 0.9 eV. Three slower ones hadn't ended, and neither search can find a mechanism that wasn't among its routes.", "On our structures, mostly of non-metals, VASP's single points repeated 133 of r²SCAN+rVV10's barriers to 0.008 eV on average (1% of their mean size), and 159 reaction energies to 0.012 eV (1%). A finer k-mesh moved such values by under 0.01 eV on average (under 1%), and by 0.17 eV at most.", "Energies are electronic ones, extrapolated to no smearing, with no zero-point, thermal or entropy terms and no spin–orbit coupling. They hold for this slab and coverage, and the slab's size wasn't varied for this case."], "doubts": ["Some of these results are doubtful; see the notes after them."], "reacting_bonds": {"site_and_mechanism": "towards a Ti atom bonded to five O, with the Si brought to an O atom bonded to two Ti", "bonds_to_form": ["Cl150–Ti133", "Si145–O142"], "bonds_to_break": ["Si145–Cl150"]}, "outcome": "Two saddles were found on the path.", "values": [{"quantity": "barrier", "definition": "The energy of saddle 1 less that of the surface before the step. The barrier leaves out saddle 2, since intermediate 1 already has the bonding of the path's end, but for which of some like atoms is which.", "eV": {"r²SCAN+rVV10": 1.07, "HSE06-D3(BJ)": 1.04, "rev-vdW-DF2": 1.04, "RPBE": 1.23}, "agreement": "The slab's 3 methods with dispersion span 0.03 eV, or 3% of r²SCAN+rVV10's value.", "zero_point_term_to_add_eV": {"r²SCAN+rVV10": -0.01}}, {"quantity": "reverse barrier", "definition": "The energy of saddle 1 less that of the path's end. It's the largest such rise on the way back from the path's end.", "eV": {"r²SCAN+rVV10": 1.42, "HSE06-D3(BJ)": 1.37, "rev-vdW-DF2": 1.24, "RPBE": 0.91}, "agreement": "The slab's 3 methods with dispersion span 0.18 eV, or 13% of r²SCAN+rVV10's value.", "zero_point_term_to_add_eV": {"r²SCAN+rVV10": -0.03}}, {"quantity": "reaction energy", "definition": "The energy of the path's end less that of the surface before the step. It's negative where the step releases energy. The product is the minimum in which this path ends, and may not be the lowest.", "eV": {"r²SCAN+rVV10": -0.35, "HSE06-D3(BJ)": -0.34, "rev-vdW-DF2": -0.2, "RPBE": 0.31}, "agreement": "The slab's 3 methods with dispersion agree on the sign, and span 0.15 eV, or 43% of r²SCAN+rVV10's value. RPBE, without dispersion, has the opposite sign to r²SCAN+rVV10.", "zero_point_term_to_add_eV": {"r²SCAN+rVV10": 0.02}}], "rate_constants": {"about": "log₁₀ of rates in s⁻¹ over one saddle at one site, by harmonic transition-state theory. Each takes its method's energies, and r²SCAN+rVV10's quantum vibrations of the atoms that the zero-point terms cover, with those under 50 cm⁻¹ raised to that. The spread is that of the methods with dispersion. It isn't the whole error, since tunnelling, other paths, anharmonic motion and the other atoms' entropy are left out. None is given where a barrier is too low for the theory, or from a molecule that the method binds by under 3kT. They haven't been checked against measurements, and aren't rates of growth or etching.", "tables": [{"of": "From the surface before the step over saddle 1.", "rates": [{"celsius": 100, "log10_per_second": {"r²SCAN+rVV10": -2.2, "HSE06-D3(BJ)": -1.8, "rev-vdW-DF2": -1.8, "RPBE": -4.3}, "spread_in_decades": 0.4}, {"celsius": 200, "log10_per_second": {"r²SCAN+rVV10": 0.8, "HSE06-D3(BJ)": 1.2, "rev-vdW-DF2": 1.2, "RPBE": -0.9}, "spread_in_decades": 0.4}, {"celsius": 300, "log10_per_second": {"r²SCAN+rVV10": 2.8, "HSE06-D3(BJ)": 3.1, "rev-vdW-DF2": 3.1, "RPBE": 1.4}, "spread_in_decades": 0.3}, {"celsius": 400, "log10_per_second": {"r²SCAN+rVV10": 4.2, "HSE06-D3(BJ)": 4.4, "rev-vdW-DF2": 4.4, "RPBE": 3.0}, "spread_in_decades": 0.2}]}, {"of": "Backwards from the path's end over saddle 1.", "rates": [{"celsius": 100, "log10_per_second": {"r²SCAN+rVV10": -5.8, "HSE06-D3(BJ)": -5.2, "rev-vdW-DF2": -3.4, "RPBE": 1.0}, "spread_in_decades": 2.4}, {"celsius": 200, "log10_per_second": {"r²SCAN+rVV10": -1.8, "HSE06-D3(BJ)": -1.3, "rev-vdW-DF2": 0.1, "RPBE": 3.6}, "spread_in_decades": 1.9}, {"celsius": 300, "log10_per_second": {"r²SCAN+rVV10": 0.8, "HSE06-D3(BJ)": 1.2, "rev-vdW-DF2": 2.4, "RPBE": 5.3}, "spread_in_decades": 1.6}, {"celsius": 400, "log10_per_second": {"r²SCAN+rVV10": 2.7, "HSE06-D3(BJ)": 3.0, "rev-vdW-DF2": 4.0, "RPBE": 6.5}, "spread_in_decades": 1.3}]}]}, "notes": ["Where two minima follow each other on the path, the saddle between them wasn't located. They can differ in conformation or in bonding.", "A separate search over sites and conformers found no product of this equation alone that lies more than 0.05 eV below this path's.", "HSE06-D3(BJ)'s values are less sure, since the program warned of the surface before the step, saddle 1, intermediate 1, saddle 2 and the path's end (gap may close, unconfirmed state).", "In HSE06-D3(BJ) the atoms' moments differ much from r²SCAN+rVV10's in the surface before the step, saddle 1, intermediate 1, saddle 2 and the path's end."], "states": {"about": "All of these are r²SCAN+rVV10's, unless a key names another method. An atom's number is its place in the cell, and a bonded neighbour is any atom within about 1.3 times the sum of the covalent radii, which at a saddle can be a mere contact. Energies count from the surface before the step, with any arriving gas far away. An imaginary wavenumber is from DFT's curvature along a direction that the optimiser's model gave, so its size is a lower limit. A slab's gap and edges are those of the whole thin slab at its k-points, surface states and underside included, so they aren't the material's own. The dipole is the whole cell's, and is positive where its positive end is on top.", "in_order": [{"state": "the surface before the step", "is": "a minimum", "energy_eV": 0.0, "lengths_Å": {"Cl150–Ti133": 3.99, "Si145–O142": 4.16, "Si145–Cl150": 2.02}, "bonded_neighbours_Å": {"Ti133": "O109 1.77, O123 1.90, O127 1.93, O128 1.93, O139 2.04", "O142": "Ti136 1.80, Ti118 1.87", "Si145": "O139 1.60, Cl150 2.02, Cl151 2.05, Cl152 2.05", "Cl150": "Si145 2.02"}, "bader_charges_e": {"Ti133": 2.31, "O142": -1.05, "Si145": 3.12, "Cl150": -0.76}, "gap_eV": {"r²SCAN+rVV10": 0.28, "HSE06-D3(BJ)": 0.48}, "band_edges_from_the_vacuum_eV": {"r²SCAN+rVV10": {"highest_filled": -4.45, "lowest_empty": -4.17}, "HSE06-D3(BJ)": {"highest_filled": -4.24, "lowest_empty": -3.76}}, "dipole_e_Å": 0.44}, {"state": "the path's start", "is": "a minimum", "energy_eV": 0.0, "lengths_Å": {"Cl150–Ti133": 4.83, "Si145–O142": 4.15, "Si145–Cl150": 2.05}}, {"state": "saddle 1", "is": "a saddle", "energy_eV": 1.07, "lengths_Å": {"Cl150–Ti133": 4.18, "Si145–O142": 2.19, "Si145–Cl150": 2.1}, "angles_deg": {"Si145–Cl150–Ti133": 51, "Cl150–Si145–O142": 170}, "imaginary_wavenumber_per_cm": 175, "bonded_neighbours_Å": {"Ti133": "O109 1.77, O123 1.92, O128 1.92, O127 1.94, O139 1.99", "O142": "Ti136 1.89, Ti118 1.95, Si145 2.19", "Si145": "O139 1.65, O142 2.19, Cl152 2.09, Cl151 2.10, Cl150 2.10", "Cl150": "Si145 2.10"}, "bader_charges_e": {"Ti133": 2.3, "O142": -1.21, "Si145": 3.08, "Cl150": -0.77}, "gap_eV": {"r²SCAN+rVV10": 0.3, "HSE06-D3(BJ)": 0.48}, "dipole_e_Å": 0.07, "other_bonds_since_the_reactants": "Ti138–Cl151 formed"}, {"state": "intermediate 1", "is": "a minimum", "energy_eV": -0.17, "lengths_Å": {"Cl150–Ti133": 3.98, "Si145–O142": 1.62, "Si145–Cl150": 2.02}, "bonded_neighbours_Å": {"Ti133": "O109 1.76, O128 1.91, O123 1.93, O127 1.94, O139 2.03", "O142": "Si145 1.62, Ti136 2.11, Ti118 2.14", "Si145": "O142 1.62, O139 1.64, Cl150 2.02, Cl151 2.09", "Cl150": "Si145 2.02"}, "bader_charges_e": {"Ti133": 2.3, "O142": -1.51, "Si145": 3.19, "Cl150": -0.76}, "gap_eV": {"r²SCAN+rVV10": 0.3, "HSE06-D3(BJ)": 0.48}, "dipole_e_Å": 0.09, "other_bonds_since_the_reactants": "Ti136–Cl152 and Ti138–Cl151 formed, and Si145–Cl152 parted"}, {"state": "intermediate 2", "is": "a minimum", "energy_eV": 0.59, "lengths_Å": {"Cl150–Ti133": 2.54, "Si145–O142": 1.69, "Si145–Cl150": 2.3}, "other_bonds_since_the_reactants": "Ti136–Cl152 formed"}, {"state": "saddle 2", "is": "a saddle", "energy_eV": 0.62, "lengths_Å": {"Cl150–Ti133": 2.42, "Si145–O142": 1.68, "Si145–Cl150": 2.58}, "angles_deg": {"Si145–Cl150–Ti133": 74, "Cl150–Si145–O142": 148}, "imaginary_wavenumber_per_cm": 94, "bonded_neighbours_Å": {"Ti133": "O109 1.86, O128 1.91, O123 1.91, O127 1.98, O139 2.09, Cl150 2.42", "O142": "Si145 1.68, Ti118 2.00, Ti136 2.05", "Si145": "O139 1.66, O142 1.68, Cl151 2.03, Cl152 2.20, Cl150 2.58", "Cl150": "Ti133 2.42, Si145 2.58"}, "bader_charges_e": {"Ti133": 2.29, "O142": -1.45, "Si145": 3.11, "Cl150": -0.62}, "gap_eV": {"r²SCAN+rVV10": 0.29, "HSE06-D3(BJ)": 0.43}, "dipole_e_Å": 0.11, "other_bonds_since_the_reactants": "Ti136–Cl152 formed"}, {"state": "the path's end", "is": "a minimum", "energy_eV": -0.35, "lengths_Å": {"Cl150–Ti133": 2.27, "Si145–O142": 1.64, "Si145–Cl150": 3.66}, "bonded_neighbours_Å": {"Ti133": "O123 1.91, O128 1.94, O109 1.98, O127 1.98, O139 2.12, Cl150 2.27", "O142": "Si145 1.64, Ti136 2.03, Ti118 2.18", "Si145": "O139 1.62, O142 1.64, Cl152 2.02, Cl151 2.09", "Cl150": "Ti133 2.27"}, "bader_charges_e": {"Ti133": 2.3, "O142": -1.5, "Si145": 3.19, "Cl150": -0.57}, "gap_eV": {"r²SCAN+rVV10": 0.29, "HSE06-D3(BJ)": 0.47}, "dipole_e_Å": 0.16, "other_bonds_since_the_reactants": "Ti138–Cl151 formed"}]}, "structures": {"about": "Positions in Å of the reacting groups and the atoms that hold them, with the vacuum along +z. The slab is periodic in its plane, so two bonded atoms may be printed a cell apart. The minima and saddles are r²SCAN+rVV10's.", "the path's start": "O109 1.89 1.99 16.49; Ti118 -1.85 3.79 17.36; O123 1.89 -0.90 17.40; O127 0.01 0.53 18.18; O128 3.76 0.53 18.18; Ti133 1.89 0.93 17.91; Ti136 -1.88 1.04 18.00; O139 1.88 2.69 18.95; O142 -1.90 2.64 18.83; Si145 1.87 3.33 20.42; Cl150 3.52 4.49 20.74; Cl151 0.24 4.52 20.72; Cl152 1.85 1.84 21.79", "saddle 1": "O109 1.99 2.00 16.47; Ti118 -1.82 3.86 17.26; O123 1.90 -0.92 17.40; O127 0.01 0.51 17.95; O128 3.75 0.54 18.19; Ti133 1.90 0.94 17.88; Ti136 -1.84 1.05 17.97; O139 1.36 2.57 18.87; O142 -1.42 2.70 18.77; Si145 0.30 2.75 20.12; Cl150 1.73 2.70 21.66; Cl151 -0.30 4.73 20.47; Cl152 -0.77 1.11 20.85", "saddle 2": "O109 2.03 2.04 16.55; Ti118 -1.82 3.91 17.21; O123 1.91 -0.89 17.42; O127 0.00 0.58 17.90; O128 3.82 0.53 18.12; Ti133 1.95 0.92 18.04; Ti136 -1.90 0.96 17.96; O139 1.25 2.74 18.78; O142 -1.36 2.76 18.77; Si145 -0.05 2.40 19.75; Cl150 1.77 0.70 20.44; Cl151 0.02 3.75 21.27; Cl152 -1.32 0.78 20.53", "the path's end": "O109 1.93 2.05 16.64; Ti118 -1.85 3.94 17.19; O123 1.89 -0.85 17.39; O127 -0.03 0.51 18.12; O128 3.83 0.57 18.02; Ti133 1.91 0.87 18.23; Ti136 -1.87 0.97 17.95; O139 1.30 2.74 19.00; O142 -1.46 2.69 18.93; Si145 -0.09 2.99 19.79; Cl150 2.15 0.15 20.36; Cl151 -0.12 4.99 20.42; Cl152 -0.26 2.02 21.56"}, "notes_on_the_results": {"doubts": ["Intermediate 2 lies 0.76 eV above intermediate 1. No path up to it was converged, so a higher saddle may lie there.", "By intermediate 1, Si145–Cl152 parted too. The equation doesn't show that, and the energies include it."]}, "run_times": ["search for the lowest product with the learned potential PET-MAD and D3(BJ), 2 runs (152 atoms): 349 to 683 s each on 16 vCPUs (Intel Xeon).", "first guesses at the step's saddles with the learned potential PET-MAD and D3(BJ), 2 runs (152 atoms): 495 to 735 s each on 16 vCPUs (AMD EPYC, Intel Xeon).", "relaxations with a learned potential, and not DFT, 2 runs (152 atoms): 36 to 55 s each on one shared H100.", "checks of the proposed structures with the learned potential PET-MAD and D3(BJ), 3 runs (152 atoms): 30 to 213 s each on 8 vCPUs (AMD EPYC, Intel Xeon).", "r²SCAN+rVV10 relaxation in our DFT code, with the learned potential PET-MAD choosing the steps, 13 runs (144 to 152 atoms): 38 to 496 s each on 16 vCPUs (AMD EPYC, Intel Xeon).", "r²SCAN+rVV10 single point in our DFT code, with a search for lower electronic states, 19 runs (144 to 152 atoms): 80 to 646 s each on 16 vCPUs (AMD EPYC, AMD EPYC 9755, Intel Xeon).", "r²SCAN+rVV10 relaxation of a molecule in our DFT code, with the learned potential PET-MAD choosing the steps (8 atoms): 18 s on 8 vCPUs (AMD EPYC).", "r²SCAN+rVV10 single point of a molecule in our DFT code, with a search for lower electronic states (8 atoms): 25 s on 8 vCPUs (AMD EPYC).", "relaxations with the learned potential PET-MAD and D3(BJ) (152 atoms): 160 s on 16 vCPUs (AMD EPYC).", "search for the step's paths with the learned potential PET-MAD and D3(BJ) (152 atoms): 3,134 s on 16 vCPUs (Intel Xeon).", "searches for saddles and their ends with a learned potential, and not DFT, 3 runs (152 atoms): 7 to 137 s each on one shared H100.", "turning groups about their bonds, with no energies: 3 s on 4 vCPUs (Intel Xeon).", "r²SCAN+rVV10 search for saddles and their ends in our DFT code, with the learned potential PET-MAD choosing the steps (152 atoms): 2,074 s on 16 vCPUs (AMD EPYC).", "rev-vdW-DF2 single point in our DFT code, with a search for lower electronic states (152 atoms): 131 s on 16 vCPUs (AMD EPYC).", "RPBE single point in our DFT code, with a search for lower electronic states (152 atoms): 89 s on 16 vCPUs (AMD EPYC).", "HSE06-D3(BJ) single point in our DFT code, with a search for lower electronic states (152 atoms): 60 s on one H100.", "rev-vdW-DF2 single points on 4 structures in our DFT code, with a search for lower electronic states (152 atoms): 428 s on 16 vCPUs (AMD EPYC).", "RPBE single points on 4 structures in our DFT code, with a search for lower electronic states (152 atoms): 560 s on 16 vCPUs (AMD EPYC).", "HSE06-D3(BJ) single points on 4 structures in our DFT code, with a search for lower electronic states (152 atoms): 268 s on one H100.", "r²SCAN+rVV10 force constants by finite differences in our DFT code, 5 runs (152 atoms): 618 to 1,496 s each on 16 vCPUs (AMD EPYC)."]}